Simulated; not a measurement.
{"formula": "W(PO4)2", "space_group": "P-3m1", "property": "relaxed structure and formation energy", "method": {"name": "r²SCAN+rVV10", "program": "dft", "known_error": "On layered crystals in our tests, it missed measured formation enthalpies by 0.08 eV per atom and volumes by 1.9% on average. Its competing phases and elements may have used any of our builds. Put on one zero, their energies agreed within 0.13 meV per atom in nine of ten, but about one magnetic run in fifty ended in another state."}, "notes": ["A learned potential took the relaxation's first steps, and DFT finished it. No distortion of lower symmetry was looked for, except any that an order of spins or orbitals brings, so the crystal may be unstable against one.", "The values with spin–orbit coupling rest on a further run, with no atom moved. All the others leave it out.", "The hull is built from a list of measured and predicted phases of these elements, in the same method. Most of those were relaxed by a learned potential and then loosely by DFT, which in a few left the potential's cell as it was.", "In our tests the cohesive energies of 22 transition metals missed by 0.4 eV per atom on average, and a compound carries its elements' errors in proportion.", "A label such as O1 counts that element's sites, in the structure's order.", "The formation energy is relative to bcc W, black P (measured enthalpies usually start from red P or else from white P, which lies higher) and O₂ molecules.", "The gap in r²SCAN+rVV10 is typically 20 to 30% too narrow, by our tests."], "structure": {"cell": {"a": 5.133, "c": 5.666}, "sites": [["W", "1a", 0, 0, 0], ["P", "2d", "1/3", "2/3", 0.3074], ["O", "2d", "1/3", "2/3", 0.5649], ["O", "6i", 0.1738, 0.8262, 0.1908]], "relaxed_in": "r²SCAN+rVV10", "before_relaxation": {"source": "a calculated one from the Alexandria database", "space_group": "P-3m1", "cell": {"a": 5.209, "c": 6.023}, "sites": [["W", "1a", 0, 0, 0], ["P", "2d", "1/3", "2/3", 0.2947], ["O", "2d", "1/3", "2/3", 0.5382], ["O", "6i", 0.1749, 0.8251, 0.183]]}}, "values": {"formation_energy_eV_per_atom": -2.245, "energy_above_hull_meV_per_atom": 49, "cohesive_energy_eV_per_atom": 5.72, "band_gap_eV": 2.14, "gap_is_direct": false, "least_direct_gap_eV": 2.15, "density_g_per_cm3": 4.8, "volume_Å3_per_atom": 11.75, "magnetic_order": "none", "formation_energy_with_spin_orbit_eV_per_atom": -2.239, "band_gap_with_spin_orbit_eV": 2.06, "least_direct_gap_with_spin_orbit_eV": 2.06, "dimensions_of_bonding": 2, "is_polar": false, "nearest_neighbours_Å": {"P–O": 1.46, "W–O": 1.89}, "neighbours": {"W": "6 O at 1.89 Å [WO₆ octahedron]", "P": "4 O (1 at 1.46 and 3 at 1.56 Å)", "O1": "1 P at 1.46 Å", "O2": "1 P at 1.56 Å and 1 W at 1.89 Å (P–O–W 170°)"}, "lowest_mixture_of_other_formulas": [{"formula": "W2O3(PO4)2", "space_group": "Pnma", "share_of_atoms": 0.682, "formation_energy_eV_per_atom": -2.337, "structure_is_from": "the Materials Project"}, {"formula": "P2O5", "space_group": "Pnma", "share_of_atoms": 0.318, "formation_energy_eV_per_atom": -2.163, "structure_is_from": "the Materials Project"}], "energy_above_that_mixture_meV_per_atom": 37}, "notes_on_the_results": {"notes": ["Through its 6 O, W shares corners with 6 P. Through its 4 O, P shares corners with 3 W.", "The strongest bonds, judged by their lengths, form layers, and the shortest contact between those is O–O at 2.92 Å.", "The crystal lies 49 meV per atom above another structure of this formula, one from the Materials Project in space group C2/m. That structure has a formation energy of −2.294 eV per atom and 12.1 Å³ per atom, and is listed with 22 atoms in its primitive cell. On its own mesh of k-points, that structure's gap is 2.5 eV in r²SCAN+rVV10. The Materials Project or the COD lists a sample in that space group.", "No moments survive from a start with parallel spins.", "The band gap is indirect, from a point near k = (0.3, 0, 0.04) to Γ. The least direct gap lies at Γ. Here k is in the reciprocal axes of the conventional cell."]}, "run_times": {"relaxation_and_ground_state": ["The learned potential PET-MAD, first guess at the structure, which DFT may not use (11 atoms): 14 s on 4 vCPUs (AMD EPYC).", "r²SCAN+rVV10 single point, 2 runs (11 atoms): 7 s (4×4×4 k-mesh) and 9 s (100 k-points, spin-polarised) on 4 vCPUs (Intel Xeon).", "r²SCAN+rVV10 relaxation (11 atoms, 100 k-points, 8 steps): 14 s on 4 vCPUs (Intel Xeon).", "r²SCAN+rVV10 relaxation (11 atoms, 448 k-points, 2 steps): 7 s on 16 vCPUs (Intel Xeon).", "r²SCAN+rVV10 single point with band energies, 2 runs (11 atoms, 100 k-points): 8 s (bands at 25 k-points) and 12 s (bands at 75 k-points) on 4 vCPUs (Intel Xeon).", "r²SCAN+rVV10+SOC single point with band energies (11 atoms, 4×4×4 k-mesh, bands at 10 k-points): 4 s on 16 vCPUs (Intel Xeon).", "Together these used 7.2 vCPU-minutes."]}}